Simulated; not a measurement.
{"formula": "Ca4Al3Si", "space_group": "Pmm2", "property": "optical response and colour of a metal", "method": {"name": "r²SCAN", "program": "dft", "known_error": "In our tests on 21 metals, its reflectance near 633 nm missed the measured one by 4 percentage points in the median, but by 19 to 28 in copper, TiN and AuAl₂, and in an earlier test by 38 in VN."}, "notes": ["The spectrum is that of independent particles, without local fields or spin–orbit coupling. The free electrons' damping isn't calculated, but taken as 0.1 eV. The transitions between bands are smeared by 0.1 eV, and their lifetimes, which would smooth peaks and dips, are left out.", "A reflectance is a flat surface's at normal incidence, and the colour is that of its mirror reflection in daylight. They and ε are means over polarisations. The film is free-standing and has that mean ε, and the sunlight is AM1.5G. The sphere is far smaller than the wavelength, and a value for a range is a mean over photon energy. The dip is the lowest clear local minimum from 390 to 750 nm, and its place is only rough.", "The lowest plasmon is taken as the first energy at which ε₁ rises through zero with an ε₂ under 2, or under 5 if that zero is sharp. The strongest peak of energy loss can lie far higher. Over 8 eV ε₁ often grazes zero, so the plasmon can be many eV wide, and another zero could have counted. Its energy hasn't been tested against measurement."], "values": {"unscreened_plasma_energy_of_free_electrons_eV": 3.18, "least_unscreened_plasma_energy_over_polarisations_eV": 2.07, "polarisation_of_plasmon_and_onset": "along b", "lowest_plasmon_eV": 11.91, "interband_onset_eV": null, "reflectance_percent": {"450 nm": 43, "550 nm": 46, "633 nm": 58, "650 nm": 56}, "permittivity_at_633_nm": {"ε1": -4.2, "ε2": 18}, "dip_in_reflectance": {"wavelength_nm": 740, "reflectance_percent": 47}, "interband_ε2": {"0.5 eV": 14, "0.75 eV": 13, "1 eV": 15, "1.25 eV": 21, "1.5 eV": 17, "2 eV": 16, "3 eV": 9.1, "5 eV": 6.1}, "plasmonic_quality_−ε1/ε2_at_633_nm": 0.23, "colour_CIELAB": {"L*": 75, "a*": 7, "b*": 7, "C*": 10}, "sunlight_absorbed_by_an_opaque_piece_percent": 50, "daylight_through_a_10_nm_film_percent": 36, "width_of_hyperbolic_range_eV": 0.0, "absorption_of_a_small_sphere_in_water_um2_per_um3": {"400 to 700 nm": 23, "700 to 1350 nm": 7.3}, "mean_interband_ε2_from_800_to_2500_nm": 16}, "structure": {"cell": {"a": 4.26, "b": 4.508, "c": 11.36}, "sites": [["Ca", "1a", 0, 0, 0], ["Ca", "1b", 0, 0.5, 0.496], ["Ca", "1c", 0.5, 0, 0.2765], ["Ca", "1d", 0.5, 0.5, 0.7895], ["Al", "1a", 0, 0, 0.7075], ["Al", "1b", 0, 0.5, 0.1995], ["Al", "1c", 0.5, 0, 0.5752], ["Si", "1d", 0.5, 0.5, 0.0722]], "relaxed_in": "r²SCAN", "starting_structure": "a calculated one from the Alexandria database"}, "ground_state": {"method": "r²SCAN", "program": "dft", "energy_above_hull_meV_per_atom": 65, "magnetic_order": "none"}, "notes_on_the_results": {"notes": ["The free electrons' plasma energy is 3.18 eV (3.2 along a, 4.0 along b and 2.1 along c). The plasmon is given for light polarised along b, where the crystal conducts best. That polarisation's ε₁ first rises through zero at 1.61 eV, but with an ε₂ of 7.9 that is too damped to count as a plasmon. The lowest zero that is sharp, or has little loss, is the plasmon at 11.91 eV.", "Up to 8 eV, the mean ε₂ of the transitions between bands has a local peak of 21 at 1.3 eV. For light polarised along b, the ε₂ of the transitions between bands is already over 1 at 0.3 eV, the lowest energy that is looked at, so no onset is given. A clear window, in which it stays under 1 just above the plasmon, is looked for only where the plasmon lies under 5 eV.", "At 633 nm, by axis, ε is −9.2 + 16i along a, −2.4 + 13i along b and −0.97 + 25i along c. Depending on the polarisation, it reflects 64% along a, 51% along b and 58% along c, a contrast of 13 points.", "The absorption of a small sphere of it in water has no strong, clear peak between 0.5 and 5 eV, but rises to 82 μm² per μm³ by 5 eV. The sphere's plasmon needs ε₁ near −3.5 and a small ε₂.", "From 2.38 eV to 4.67 eV, ε₁ is negative for one polarisation and positive for another, and that is the widest of several such stretches. But to count as hyperbolic it has to be larger in size than ε₂ in both, and no such range is 0.05 eV wide. Within that stretch it comes nearest at 3.80 eV, where ε is −3.0 + 6.9i along a, 1.9 + 6.2i along b and 0.58 + 6.0i along c."]}, "run_times": {"this_property": ["r²SCAN single point with independent-particle optics (8 atoms, 288 k-points, 144-point k-mesh for the optics, 108 bands, k·p interpolation between the k-points): 81 s on 4 vCPUs (AMD EPYC)."]}}